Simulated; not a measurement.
{"formula": "K3GdF6", "space_group": "P2_1/c", "property": "relaxed structure and ground state", "method": {"name": "rVV10", "program": "VASP 6.6.1", "in_general": "The crystal is relaxed with density functional theory in VASP, a plane-wave PAW code, using rVV10, a nonlocal van der Waals functional, with spin. DFT starts from a learned potential's guess (PET-MAD or PET-OMat) where that lies near the starting structure, and from the starting structure too where the guess goes far. A few collinear magnetic orders are tried wherever a moment survives, and the relaxation keeps the starting symmetry unless such an order lowers it. All this is at 0 K, for perfectly ordered crystals, without zero-point energy, spin–orbit coupling or a Hubbard U. VASP gives the energies, forces and stresses, and our own optimiser moves the atoms and the cell, with the stress corrected for the finite cutoff."}, "caution": "Some of these results are doubtful; see the notes after them.", "values": {"volume_Å3_per_atom": 18.86, "density_g_per_cm3": 3.42, "formation_energy_eV_per_atom": -3.434, "band_gap_eV": 4.45, "least_direct_gap_eV": 5.26, "magnetic_order": "ferromagnetic", "net_spin_moment_μB_per_formula_unit": 7.0, "largest_atomic_spin_moment_μB": 6.78}, "structure": {"cell": {"a": 6.335, "b": 6.621, "c": 10.852, "beta": 124.03}, "sites": [["K", "2a", 0, 0, 0], ["K", "4e", 0.2214, 0.0574, 0.7425], ["Gd", "2d", 0.5, 0, 0.5], ["F", "4e", 0.1604, 0.1805, 0.4455], ["F", "4e", 0.2463, 0.7266, 0.4199], ["F", "4e", 0.3996, 0.0675, 0.2708]], "relaxed_in": "rVV10", "starting_structure": "a calculated one from the Materials Project", "before_relaxation": {"space_group": "P2_1/c", "cell": {"a": 6.321, "b": 6.611, "c": 10.834, "beta": 124}, "sites": [["K", "2a", 0, 0, 0], ["K", "4e", 0.2217, 0.0571, 0.7424], ["Gd", "2d", 0.5, 0, 0.5], ["F", "4e", 0.1635, 0.1791, 0.448], ["F", "4e", 0.2471, 0.7288, 0.4207], ["F", "4e", 0.3966, 0.0674, 0.2717]]}}, "notes_on_the_results": {"notes": ["Relaxed K₃GdF₆: space group P2_1/c, 20 atoms in the primitive cell, 18.86 Å³ per atom, 3.42 g/cm³", "Neighbours: K1 has 6 F (2 at 2.56, 2 at 2.63 and 2 at 2.64 Å) [KF₆ octahedron, angles 82 to 98°]. K2 has 8 F at 2.62 to 3.50 Å [1 more F at 3.94 Å]. Gd has 6 F (2 at 2.23, 2 at 2.24 and 2 at 2.25 Å) [GdF₆ octahedron]. F1 has 1 Gd at 2.23 Å and 4 K (2 at 2.56 to 2.64 and 2 at 2.99 to 3.13 Å). F2 has 1 Gd at 2.25 Å and 4 K (3 at 2.63 to 2.84 and 1 at 3.50 Å). F3 has 1 Gd at 2.24 Å and 3 K (1 at 2.62, 1 at 2.63 and 1 at 2.67 Å). The shortest K–K distance is 3.65 Å and K–Gd 3.74 Å.", "Formation energy: −3.434 eV per atom, from bcc K (space group Im-3m), hcp Gd (space group P6_3/mmc, antiferromagnetic in rVV10, unlike the real metal) and F₂ molecules.", "Magnetism: undecided, since the lowest states are too close to rank with confidence. One has opposed spins and no net moment, and the results here are for another, which is ferromagnetic, with a net moment of 7.00 μB per formula unit (μ₀M = 0.433 T). The moments within atomic spheres, whose radii are about 0.4 of each atom's shortest bond and so grow with it, are Gd 6.78 μB.", "No state is clearly lower than this one, of those found from eight collinear starts. On the structure relaxed from parallel spins, rougher runs with fewer k-points give the states these energies in meV per Gd, by the share of Gd–Gd pairs that are opposed: all at 6.33 Å, half at 6.36 Å and all at 6.62 Å, −2.5; none at 6.33 Å, half at 6.36 Å and all at 6.62 Å, −0.2; all at 6.33 Å, half at 6.36 Å and none at 6.62 Å, −0.2; all at 6.33 Å, all at 6.36 Å and none at 6.62 Å, −0.1; parallel, 0. With the full k-points, and relaxed only where that promised a gain, the best other state lies 0.1 meV per Gd lower. That is within these runs' error, and here parallel spins are shown. The list leaves out further states, from −0.1 up.", "Band gap (rVV10): 4.45 eV, from the top of the valence bands at Γ in the majority spin to the bottom of the conduction bands at the zone-boundary point k = (0.5, 0, 0) in the other. The least direct gap within one spin is 5.26 eV, at the zone-boundary point k = (0.5, 0, 0). Here k is in the reciprocal axes of the conventional cell."]}, "run_times": {"this_calculation": ["VASP, rVV10 single point, 17 runs (spin-polarised): from 91 s (20 atoms, 12 k-points, light settings) to 26 min (40 atoms, 30 k-points) on 32 vCPUs, summing to 1.9 h.", "The learned potential PET-OMat, finite-difference Hessian to precondition DFT's relaxation (20 atoms): 10 s on 4 vCPUs (AMD EPYC).", "VASP, rVV10 relaxation (20 atoms, 12 k-points, spin-polarised, 4 steps): 9.3 min on 32 vCPUs (AMD EPYC).", "VASP, rVV10 single point with band energies (20 atoms, 64 k-points, bands at 119 k-points, spin-polarised): 21 min on 32 vCPUs (AMD EPYC).", "Together these used 78 vCPU-hours."]}}